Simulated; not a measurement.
{"formula": "Sr6Y2Al4O15", "space_group": "C2", "property": "point defect", "of": {"defect": "Sr vacancy", "site": ["Sr", "4c", 0.1591, 0.5645, 0.9672]}, "method": {"name": "r²SCAN supercell at one k-point, searched from several starting structures in PBEsol, corrected for its size, and set against HSE06's band edges", "program": "VASP 6.6.1, with our DFT code for the band edges and the permittivity, and pydefect 0.10.1 for the correction", "known_error": "This sort of defect wasn't checked systematically, but donors' levels deeper than 0.1 eV were 0.4 eV from measured ones on average, and anion vacancies' 0.6 eV, and localised holes were up to 0.8 eV too deep; formation energies were 0.5 eV off for Schottky and Frenkel pairs, nearly all in halides, and a like calculation of neutral oxygen vacancies was 0.8 eV off."}, "notes": ["The remaining notes are on the crystal's structure and ground state.", "The gap in r²SCAN is typically 20 to 30% too narrow, by our tests."], "caution": "Some of these results are doubtful; see the notes after them.", "values": {"host_band_gap_eV": 5.72, "stable_charges": [0, -1, -2], "further_charges_may_be_stable": true, "transition_levels": [{"charges": "0/-1", "above_valence_band_eV": null, "below_conduction_band_eV": null}, {"charges": "-1/-2", "above_valence_band_eV": 1.67, "below_conduction_band_eV": 4.06, "kind": "hole localised at the defect"}], "formation_energy_with_fermi_level_at_valence_band_top_eV": {"0": null, "-1": 4.4, "-2": 6.06}, "formation_energy_with_fermi_level_in_mid_gap_eV": 0.34, "growth_for_these_energies": {"favours_the_defect": "most", "chemical_potentials_from_elements_at_0_K_eV": {"Sr": -4.98}, "in_equilibrium_with": ["O₂ gas at 1000 K and 1 bar", "solid Sr₃Al₄O₉ (structure by analogy)", "solid Y₂O₃ from the Materials Project"]}, "opposite_growth": {"chemical_potentials_from_elements_at_0_K_eV": {"Sr": -0.29}, "in_equilibrium_with": ["solid SrY₂O₄ from the Materials Project", "solid SrAl₂ from the Materials Project", "solid SrO from the Materials Project"], "adds_to_formation_energy_eV": 4.69}, "unpaired_electrons": {"-1": 1, "-2": 0}, "capture_of_a_carrier": {"charge_before": -1, "captures": "electron", "zero_phonon_line_eV": 4.06, "relaxation_energy_eV": 1.24, "mean_phonon_energy_meV": 57, "huang_rhys_factor": 21.6, "classical_barrier_to_nonradiative_capture_eV": 1.61, "emission_peak_if_radiative_eV": 2.82, "emission_width_at_300_K_eV": 0.7}}, "structure": {"cell": {"a": 17.579, "b": 5.732, "c": 7.698, "beta": 90.75}, "sites": [["Sr", "2a", 0, 0, 0], ["Sr", "2b", 0, 0.9354, 0.5], ["Sr", "4c", 0.1591, 0.5645, 0.9672], ["Sr", "4c", 0.1733, 0.5452, 0.5043], ["Y", "4c", 0.157, 0.0405, 0.2463], ["Al", "4c", 0.013, 0.5006, 0.2267], ["Al", "4c", 0.1907, 0.0522, 0.7561], ["O", "2a", 0, 0.5041, 0], ["O", "4c", 0.0432, 0.216, 0.272], ["O", "4c", 0.0706, 0.6139, 0.6918], ["O", "4c", 0.0883, 0.7041, 0.2589], ["O", "4c", 0.1371, 0.0327, 0.9482], ["O", "4c", 0.1591, 0.0401, 0.5372], ["O", "4c", 0.2399, 0.3199, 0.7668], ["O", "4c", 0.2394, 0.3292, 0.227]], "relaxed_in": "r²SCAN", "starting_structure": "a calculated one from the Materials Project"}, "ground_state": {"method": "r²SCAN", "program": "our DFT code", "energy_above_hull_meV_per_atom": 0, "magnetic_order": "none"}, "notes_on_the_results": {"notes": ["Charges from +2 to −2 were calculated, in a supercell of 81 atoms whose images lie 9.6 Å apart. There, at one mean-value k-point, away from Γ, VASP relaxed 51 defect structures with PBEsol, and then, with r²SCAN, the best at each charge that the defect held. A relaxation stops, often at its first step in the second functional, once it is predicted to gain under 4 meV more in the first or 8 meV in the second, and that gain is counted. One that runs out of steps may have up to 50 meV left. The size correction (after Kumagai and Oba) uses a static permittivity of 12 to 21 by axis. Of three sites it is on the one that is lowest at a charge of −2, by 0.10 and 1.07 eV in PBEsol. Its other charges were started only there, and on another site its levels may differ. Of the four sites that Sr has, only three were calculated.", "Aligned by the mean electrostatic potential, HSE06's valence-band top lies 0.77 eV below r²SCAN's, and its conduction-band bottom 0.14 eV above r²SCAN's, whose gap is 4.82 eV with the supercell's settings. Unless it is said below, a deep level stays put while those edges move, so its depth changes by that edge's shift.", "The level (0/−1) isn't given: a further hole may well be held like the one before it, but this method can't show how deeply. At the level (−1/−2) the hole is localised on a single O (one with 1 Al and 3 Sr neighbours). Its energy is taken from the orbital that it empties, in the distorted cell with that orbital filled, since r²SCAN would spread it out, and moves with the valence-band top from r²SCAN to HSE06. It isn't known whether the defect can turn positive.", "At a charge of −2, its 9 nearest O (at first 2.53 to 3.08 Å away) move by 0.1 to 0.3 Å outwards. At a charge of −1 the defect has the localised hole. 84% of its orbital is on one O. The O's bond to Al, of 1.71 Å, lengthens by 0.06 Å, and its 3 bonds to Sr, of 2.32 to 3.17 Å, lengthen by between 0.13 and 0.54 Å. The O moves 0.38 Å relative to those neighbours.", "At a charge of 0 it or the atoms near it can rearrange, but the best such structure that was found misses being stable by 0.27 eV where it comes nearest: one O atom nearby moves 1.8 Å, and then has 1 O at 1.51 Å.", "At a charge of −1 the defect can capture an electron from the conduction-band bottom, which frees 4.06 eV. The atoms then move, by 4.6 amu^½ Å in mass-weighted distance, and give 1.24 eV to phonons, so the emission peaks at 2.82 eV. Of that relaxation, 0.43 eV is the correction for the cell's size, mostly for the ions' polarisation beyond it. The motion and its forces are only those within the cell. By the forces that set off that motion, the phonons' mean energy is 57 meV, and so the Huang–Rhys factor is 22. That makes the band 0.63 eV wide at half its height in the cold, and 0.70 eV at 300 K. The two states' parabolas cross 1.6 eV up, which is the classical barrier to capture without light. Any error in HSE06's gap passes into these energies. Stiff modes rule the phonons' mean energy, so the Huang–Rhys factor is a lower bound. In our tests in GaN, this method's emission peaks were 0.15 to 0.9 eV too low.", "At a charge of +2 at least one starting structure didn't settle, or rearranged the whole cell, and is left out. At a charge of 0 or above, the vacancy's holes can bond the anions around it in many ways. So further starting structures brought those anions together, or moved one towards the empty site. The most promising new structures, if any, were also relaxed in r²SCAN, and count where it finds them clearly lower. A still lower one isn't ruled out.", "These further numbers aren't settled. A state at a charge of +1 isn't counted, since this method can't put a further, loosely held hole on the same footing as the trapped first one. If it is counted, then by r²SCAN's own states, at +2, +1, 0, −1 and −2, without the trapped one, (+1/−2) lies 0.82 eV above the valence-band top, and the metastable (0/−1) lies 1.17 eV above the valence-band top. A carrier in a wide orbital is counted from its band edge there, and moves with it from r²SCAN to HSE06. The energy of so spread a hole depends on the cell. At its one k-point, the perfect crystal's highest filled level lies 0.06 eV below the valence-band top.", "By this method a hole also traps itself in the perfect crystal, by 1.05 eV, so no more than the rest of its depth binds it to the defect.", "These numbers aren't settled, and are only for information. With the Fermi level at the valence-band top, the formation energy came out at 4.26 eV or less at a charge of 0. A bound isn't a run's energy, but that of the next charge with a weakly bound carrier added.", "O₂ is taken as no richer than at 1000 K and 1 bar, and all else is at 0 K. With the Fermi level less than 2.69 eV below the conduction-band bottom its energy is below zero, so it would form until it had pushed the Fermi level back.", "Only the nearest neighbours are listed, so longer bonds may be left out. HSE06 often makes so wide a gap too narrow, by a few tenths of an eV or, in the widest, by over 2 eV, so levels may lie further from one edge or both than is given, and one just inside the true gap may be missed. The edges' error also passes into the formation energies of charged states, and of those with a shallow or localised carrier."]}, "run_times": {"this_property": ["Our DFT code, r²SCAN single point (27 atoms, 24 k-points): 19 s on 4 vCPUs (AMD EPYC).", "Our DFT code, HSE06 single point with band energies (27 atoms, 15 k-points, bands at 3 k-points): 2.1 min on 16 vCPUs (AMD EPYC).", "Our DFT code, r²SCAN single point with band energies (27 atoms, 50 k-points, bands at 4 k-points): 12 s on 16 vCPUs (AMD EPYC).", "Our DFT code, r²SCAN DFPT Γ-point phonons, permittivity and Born charges with their ground state (27 atoms, 24 k-points, further k-points of its own for the field's response): 1.9 min on 16 vCPUs (AMD EPYC).", "pydefect, finite-size charge corrections, 43 runs: 2 to 6 s each on 4 vCPUs, summing to 2.2 min.", "Its runs, timed or not, include those on the perfect crystal, and any on an element, but not those behind its hull of competing phases."]}}